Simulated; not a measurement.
{"formula": "Ag2AlGeTe4", "space_group": "Pmn2_1", "property": "band gap", "method": {"name": "HSE06, without phonons or spin–orbit coupling, but for the values that name the coupling", "program": "dft", "known_error": "In our tests HSE06 closed several narrow gaps, of up to 0.3 eV, and an optical one of 0.75 eV. A zero can also be false where the real crystal has a lower symmetry."}, "notes": ["The calculation keeps the crystal's symmetry, so it could miss a gap that needs orbitals or charges to order, or atoms to pair."], "structure": {"cell": {"a": 8.956, "b": 7.656, "c": 7.248}, "sites": [["Ag", "4b", 0.2498, 0.185, 0], ["Al", "2a", 0, 0.6585, 0.0132], ["Ge", "2a", 0, 0.3278, 0.523], ["Te", "2a", 0, 0.3431, 0.1469], ["Te", "2a", 0, 0.6584, 0.6498], ["Te", "4b", 0.2337, 0.8368, 0.123]], "relaxed_in": "r²SCAN+rVV10", "starting_structure": "a calculated one from the Alexandria database"}, "values": {"band_gap_eV": 0.0, "band_gap_with_spin_orbit_eV": 0.0}, "ground_state": {"method": "r²SCAN+rVV10", "program": "dft", "energy_above_hull_meV_per_atom": 71, "band_gap_eV": 0.0, "band_gap_with_spin_orbit_eV": 0.0, "magnetic_order": "none"}, "notes_on_the_results": {"notes": ["When HSE06 is made self-consistent with spin–orbit coupling, there is still no gap."]}, "run_times": {"this_property": ["HSE06 single point with band energies (16 atoms, 36 k-points, bands at 11 k-points): 48 s on 32 vCPUs (AMD EPYC).", "HSE06 single point (16 atoms, 36 k-points): 24 s on 32 vCPUs (AMD EPYC).", "r²SCAN+SOC single point with band energies (16 atoms, 72 k-points, with a search for the band edges over many further k-points): 92 s on 16 vCPUs (AMD EPYC).", "HSE06+SOC single point with band energies (16 atoms, 36 k-points, bands at 3 k-points): 14 min on 8 vCPUs (AMD EPYC).", "r²SCAN single point (16 atoms, 24 k-points): 20 s on 4 vCPUs (AMD EPYC).", "r²SCAN single point (16 atoms, 200 k-points): 21 s on 16 vCPUs (AMD EPYC).", "r²SCAN single point with band energies (16 atoms, 96 k-points, bands at 114 k-points): 42 s on 16 vCPUs (AMD EPYC).", "Together these used 3.3 vCPU-hours."]}}